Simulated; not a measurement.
{"formula": "RbTlSnBr4", "space_group": "I4mm", "property": "band gap", "method": {"name": "HSE06, without phonons or spin–orbit coupling, but for the values that name the coupling", "program": "dft", "known_error": "In our tests on ten halides of Tl or Pb, HSE06 without spin–orbit coupling missed the measured gap by 0.3 eV on average, either way."}, "notes": ["The change that spin–orbit coupling makes to the gap is from HSE06 made self-consistent with it.", "If this is a halide perovskite, its gap with the coupling is far too narrow: in our tests by 0.5 eV with germanium, and in static cubic cells by 1.1 to 2.1 with tin and 1.5 with lead.", "Coordinates of k are in the reciprocal axes of the conventional cell."], "values": {"band_gap_eV": 1.5, "gap_type": "direct", "valence_top_at": "zone-boundary point k = (0.5, 0.5, 0)", "conduction_bottom_at": "zone-boundary point k = (0.5, 0.5, 0)", "least_direct_gap_eV": 1.5, "band_gap_with_spin_orbit_eV": 1.3, "least_direct_gap_with_spin_orbit_eV": 1.3}, "structure": {"cell": {"a": 5.709, "c": 16.744}, "sites": [["Rb", "2a", 0, 0, 0], ["Tl", "2a", 0, 0, 0.2727], ["Sn", "2a", 0, 0, 0.6356], ["Br", "2a", 0, 0, 0.4526], ["Br", "2a", 0, 0, 0.803], ["Br", "4b", 0, 0.5, 0.1344]], "relaxed_in": "r²SCAN+rVV10", "starting_structure": "a calculated one from the Alexandria database"}, "ground_state": {"method": "r²SCAN+rVV10", "program": "dft", "energy_above_hull_meV_per_atom": 91, "band_gap_eV": 1.22, "band_gap_with_spin_orbit_eV": 1.03, "magnetic_order": "none"}, "notes_on_the_results": {"notes": ["The valence bands are as high at the zone-boundary point k = (0.5, 0.5, 0.5), to within 0.01 eV."]}, "run_times": {"this_property": ["HSE06 single point with band energies, 2 runs (7 atoms): 10 s (16 k-points, bands at 1 k-point) and 28 s (75 k-points, bands at 2 k-points) on 16 vCPUs (Intel Xeon).", "HSE06+SOC single point with band energies (7 atoms, 16 k-points, bands at 1 k-point): 40 s on 16 vCPUs (Intel Xeon).", "Together these used 21 vCPU-minutes."]}}